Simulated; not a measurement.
{"formula": "SrZrN2", "space_group": "I4_1/amd", "property": "electric field gradients and quadrupole couplings", "method": {"name": "r²SCAN", "program": "dft", "known_error": "In our tests on 74 crystals, 83 quadrupole couplings of various elements lay typically 10% from the measured ones, and within 25% four times in five, though small ones can be far off."}, "notes": ["The gradients are for atoms at rest. Vzz is the tensor's principal value of largest size. A coupling is the size of eQVzz/h, for the isotope's tabulated quadrupole moment Q (Stone, IAEA, INDC(NDS)-0833, 2021)."], "caution": "Some of these results are doubtful; see the notes after them.", "structure": {"origin_choice": 2, "cell": {"a": 4.9, "c": 9.833}, "sites": [["Sr", "4a", 0, 0.75, 0.125], ["Zr", "4b", 0, 0.25, 0.375], ["N", "8e", 0, 0.25, 0.1536]], "relaxed_in": "r²SCAN", "starting_structure": "a guess, made by putting other elements into another crystal's structure, and relaxing or resizing it with learned potentials"}, "values": {"sites": {"Sr": {"Vzz_1e21_V_per_m2": 10.3, "asymmetry": 0.0, "isotope": "87Sr", "quadrupole_coupling_size_MHz": 76.2, "highest_NQR_line_MHz": 12.7}, "Zr": {"Vzz_1e21_V_per_m2": -22.1, "asymmetry": 0.0, "isotope": "91Zr", "quadrupole_coupling_size_MHz": 94.0, "highest_NQR_line_MHz": 28.2}, "N": {"Vzz_1e21_V_per_m2": 2.42, "asymmetry": 0.84, "Vzz_axis": "at right angles to c", "isotope": "14N", "quadrupole_coupling_size_MHz": 1.19, "highest_NQR_line_MHz": 1.15}}}, "ground_state": {"method": "r²SCAN", "program": "dft", "energy_above_hull_meV_per_atom": 212, "magnetic_order": "none"}, "notes_on_the_results": {"notes": ["By Löwdin's projections, N's p orbital along the axis of Vzz holds 1.36 electrons, and the two across it 1.43 each on average. These counts move charge from anions to cations, so they compare only between sites with like neighbours, and to about 0.03 electron. In our tests an imbalance of under 0.2 electron followed the gradient poorly.", "Where the asymmetry is near 1, Vzz's sign and axis say little.", "The remaining notes are on the crystal's structure and ground state.", "The crystal lies 212 meV per atom above another structure of this formula, one from the Materials Project in space group P4/nmm.", "Another structure of this formula, one from the Materials Project in space group R-3m, lies 208 meV per atom below the crystal.", "In r²SCAN, a gap as narrow as this crystal's is often half the real one, or less."]}, "run_times": {"this_property": ["r²SCAN single point with electric field gradients (8 atoms, 400 k-points): 6 s on 4 vCPUs (AMD EPYC).", "r²SCAN single point (8 atoms, 400 k-points): 7 s on 4 vCPUs (AMD EPYC).", "Together these used 52 vCPU-seconds."]}}